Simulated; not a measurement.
{"formula": "PtCuZn3", "space_group": "C2/c", "property": "orbital make-up of the electronic states", "method": {"name": "r²SCAN, with Löwdin's projections of the states", "program": "our DFT code", "known_error": "In our tests on 61 crystals, our DFT code and VASP agreed within 0.05 eV on a centre and 1 point on a share nine times in ten, but another choice of orbitals often changes a share by 10 to 60% of itself, and typically moves a centre by 0.1 eV, or by 0.3 for an early metal's d and 0.7 for a metal's p."}, "notes": ["Our DFT code projects the states on free atoms' orbitals, made orthogonal by Löwdin's method, and our own script averages over energy, so counts and shares are approximate.", "A shell's centre is the mean energy of the middle 80% of its filled states, over all its element's atoms, and its marks are the means around their 10% and 90% points. Its count includes its share of the bonds, so a formally empty shell has one too.", "In our tests against measurement (in arXiv:1505.05245 and arXiv:2007.11150), r²SCAN put the d states of Zn and Cd 1.6 to 3.2 eV too high.", "Energies are from the Fermi level, and states are counted down to −12 eV, or −17 for Zn 3d. A shell may have gaps between its marks, so its centre is a mean and needn't be a level. Weight in a distant band can pull a mark far out, and the centre too.", "Densities of states are of both spins, and are converged to about 5%, except beside narrow peaks and in dips. Those at the Fermi level are averaged over about 0.1 eV, so beside a steep edge they take in its tail.", "These states are calculated without spin–orbit coupling, which would split Pt 5d."], "caution": "Some of these results are doubtful; see the notes after them.", "values": {"filled_shells": {"Pt 5d": {"electrons_per_atom": 9.4, "centre_eV": -3.67, "lower_mark_eV": -6.2, "upper_mark_eV": -2.0}, "Cu 3d": {"electrons_per_atom": 9.8, "centre_eV": -3.24, "lower_mark_eV": -4.6, "upper_mark_eV": -2.4}, "Zn 3d": {"electrons_per_atom": 10.0, "centre_eV": -7.76, "lower_mark_eV": -8.4, "upper_mark_eV": -7.0}}, "states_at_the_fermi_level_per_eV_per_atom": 0.29, "mean_states_per_eV_per_atom_in_ranges_from_the_fermi_level": {"−1.5 to 0 eV": 0.29, "−0.3 to 0 eV": 0.28, "0 to 0.3 eV": 0.28, "0 to 1.5 eV": 0.24}, "shares_at_the_fermi_level_percent": {"Pt 5d": 15, "Cu 3d": 8, "Zn 3d": 1, "the rest": 76}, "states_at_the_fermi_level_per_eV_per_atom_of_its_element": {"Pt 5d": 0.22, "Cu 3d": 0.12, "Zn 3d": 0.007}}, "structure": {"cell": {"a": 4.566, "b": 13.568, "c": 4.555, "beta": 107.07}, "sites": [["Pt", "4e", 0, 0.15, 0.25], ["Cu", "4e", 0, 0.3514, 0.25], ["Zn", "4e", 0, 0.5511, 0.25], ["Zn", "4e", 0, 0.7503, 0.25], ["Zn", "4e", 0, 0.9494, 0.25]], "relaxed_in": "r²SCAN", "starting_structure": "a calculated one from the Alexandria database"}, "ground_state": {"method": "r²SCAN", "program": "our DFT code", "energy_above_hull_meV_per_atom": 28, "magnetic_order": "none"}, "notes_on_the_results": {"notes": ["Within 1.5 eV of the Fermi level the density of states, per eV and atom and averaged over about 0.1 eV, is highest (0.32) at the lower end of that range. Within 1.5 eV of the Fermi level it is lowest (0.21) at +0.90 eV.", "The rest of the states lies in shells that aren't named, such as most elements' outer s, or in no orbital, as between the atoms. At the Fermi level it is so large that the named shells are a poor description. Most metals' empty p shells aren't projected on, so their neighbours' counts and shares take in part of that weight."]}, "run_times": {"this_property": ["Our DFT code, r²SCAN single point with density of states (10 atoms, 648 k-points, 3,840-point k-mesh for the density of states): 58 s on 16 vCPUs (AMD EPYC)."]}}